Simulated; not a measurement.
{"formula": "C14H10Au2CuN6", "space_group": "P2_1/c", "property": "relaxed structure and formation energy", "method": {"name": "r²SCAN+rVV10", "program": "dft", "known_error": "On molecular and organic crystals with hydrogen in our tests, none with a Hubbard U, it put 14 formation energies 0.1 eV per atom below their measured enthalpies, and made volumes 5% too small, on average. Its competing phases and elements may have used any of our builds. Put on one zero, their energies agreed within 0.13 meV per atom in nine of ten, but about one magnetic run in fifty ended in another state."}, "notes": ["The values with spin–orbit coupling rest on a further run, with no atom moved and the spins started along c. All the others leave it out.", "The hull is built from a list of measured and predicted phases of these elements, in the same method. Most of those were relaxed by a learned potential and then loosely by DFT, which in a few left the potential's cell as it was.", "In our tests the cohesive energies of 22 transition metals missed by 0.4 eV per atom on average, and a compound carries its elements' errors in proportion.", "The formation energy leaves out zero-point energy, which matters with so much hydrogen.", "An organic compound can lie far above the hull and still keep, since its bonds change only over high barriers.", "The groups are judged by their atoms' distances, and leave out bonds to metals.", "A label such as C1 counts that element's sites, in the structure's order.", "Our list of phases has no other structure of this formula, so none was compared.", "Without a U, the gap in r²SCAN+rVV10 of a compound with moments on an open d shell can be several times too narrow.", "r²SCAN+rVV10 can choose the wrong magnetic order, or give one to a crystal that really has none."], "caution": "Some of these results are doubtful; see the notes after them.", "values": {"formation_energy_eV_per_atom": 0.137, "energy_above_hull_meV_per_atom": 299, "cohesive_energy_eV_per_atom": 5.07, "band_gap_eV": 2.0, "gap_is_direct": false, "least_direct_gap_eV": 2.01, "density_g_per_cm3": 2.97, "volume_Å3_per_atom": 12.18, "magnetic_order": "ferromagnetic", "kind_of_order_is_decided_in_this_method": false, "net_moment_μB_per_formula_unit": 1.0, "formation_energy_with_spin_orbit_eV_per_atom": 0.138, "band_gap_with_spin_orbit_eV": 1.99, "covalent_groups_of_non_metals_per_formula_unit": {"C5H5N": 2, "CN": 4}, "dimensions_of_bonding": 2, "is_polar": false, "nearest_neighbours_Å": {"C–H": 1.08, "C–N": 1.16, "Au–C": 1.97, "Cu–N": 1.97}, "neighbours": {"Cu": "6 N (2 at 1.97, 2 at 2.00 and 2 at 2.49 Å) [CuN₆ octahedron, uneven bonds]", "Au": "2 C at 1.97 and 1.98 Å (178° apart)", "C1 and C3": "1 H at 1.08 Å, 1 N at 1.34 Å and 1 C at 1.38 to 1.39 Å (N–C–C 122°)", "C2, C4 and C5": "1 H at 1.08 Å and 2 C at 1.38 to 1.39 Å (C–C–C 119°)", "C6 and C7": "1 N at 1.16 Å and 1 Au at 1.97 to 1.98 Å (N–C–Au 178°)", "N1": "2 C at 1.34 Å (119° apart) and 1 Cu at 2.00 Å", "N2": "1 C at 1.16 Å and 1 Cu at 1.97 Å (C–N–Cu 169°)", "N3": "1 C at 1.16 Å and 1 Cu at 2.49 Å (C–N–Cu 171°)", "H1, H2, H3, H4 and H5": "1 C at 1.08 Å"}, "lowest_mixture_of_other_formulas": [{"formula": "C", "share_of_atoms": 0.364}, {"formula": "C3H6N6", "space_group": "P2_1/c", "share_of_atoms": 0.303, "formation_energy_eV_per_atom": -0.23}, {"formula": "NH3", "space_group": "P2_13", "share_of_atoms": 0.242, "formation_energy_eV_per_atom": -0.365, "structure_is_from": "the Materials Project"}, {"formula": "CuAu2", "space_group": "I4/mmm", "share_of_atoms": 0.091, "formation_energy_eV_per_atom": -0.042, "structure_is_from": "Alexandria"}], "energy_above_that_mixture_meV_per_atom": 299}, "structure": {"cell": {"a": 7.236, "b": 13.611, "c": 8.166, "beta": 91.22}, "sites": [["Cu", "2a", 0, 0, 0], ["Au", "4e", 0.4533, 0.2511, 0.2337], ["C", "4e", 0.1153, 0.0869, 0.6923], ["C", "4e", 0.1864, 0.0914, 0.5361], ["C", "4e", 0.195, 0.5767, 0.2178], ["C", "4e", 0.27, 0.5775, 0.0634], ["C", "4e", 0.2649, 0.0078, 0.4701], ["C", "4e", 0.2679, 0.1629, 0.1312], ["C", "4e", 0.3564, 0.6652, 0.6595], ["N", "4e", 0.1185, 0.0042, 0.7805], ["N", "4e", 0.1584, 0.1097, 0.0755], ["N", "4e", 0.2406, 0.6184, 0.5972], ["H", "4e", 0.0508, 0.1499, 0.7487], ["H", "4e", 0.1773, 0.1594, 0.4676], ["H", "4e", 0.1939, 0.6415, 0.2948], ["H", "4e", 0.3288, 0.6448, 0.0163], ["H", "4e", 0.3189, 0.0083, 0.3474]], "relaxed_in": "r²SCAN+rVV10", "before_relaxation": {"source": "a measured one from the Crystallography Open Database", "space_group": "P2_1/c", "cell": {"a": 7.344, "b": 14.12, "c": 8.27, "beta": 94.08}, "sites": [["Cu", "2a", 0, 0, 0], ["Au", "4e", 0.4561, 0.2483, 0.2331], ["C", "4e", 0.1165, 0.0834, 0.7033], ["C", "4e", 0.1857, 0.0868, 0.5508], ["C", "4e", 0.1882, 0.5743, 0.2244], ["C", "4e", 0.2616, 0.5731, 0.0755], ["C", "4e", 0.2636, 0.0079, 0.4877], ["C", "4e", 0.273, 0.1592, 0.1361], ["C", "4e", 0.3527, 0.6659, 0.6669], ["N", "4e", 0.1159, 0.0036, 0.7875], ["N", "4e", 0.1612, 0.1078, 0.0822], ["N", "4e", 0.236, 0.6188, 0.6093], ["H", "4e", 0.0679, 0.1394, 0.7472], ["H", "4e", 0.1799, 0.1441, 0.4904], ["H", "4e", 0.1869, 0.632, 0.2834], ["H", "4e", 0.3138, 0.6291, 0.0351], ["H", "4e", 0.3154, 0.0099, 0.3857]]}}, "measured": ["Measured at 293 K: a = 7.344 Å, b = 14.120 Å, c = 8.270 Å and β = 94.08° (Journal of the American Chemical Society, 2004; COD 4113260). The relaxed volume is 6.0% smaller. In the measured cell, the relaxed fractional coordinates put every atom but H within 0.15 Å of its measured place, and every H within 0.32 Å. A measured place of H is often rough, above all where it was found with X-rays, which hardly see H and put it too near the atom that it is bonded to."], "notes_on_the_results": {"notes": ["DFT reaches this structure both by itself and after a learned potential has taken the relaxation's first steps. No distortion of lower symmetry was looked for, except any that an order of spins or orbitals brings, so the crystal may be unstable against one.", "Its volume ends 6% smaller than in the measured structure from which it began. The calculation leaves out thermal and zero-point expansion.", "The strongest bonds, judged by their lengths, form layers, and the shortest contact between those is N–H at 2.72 Å. Between atoms other than H it is Au–C at 3.29 Å.", "The formation energy is relative to fcc Cu, fcc Au, graphite, N₂ molecules and H₂ molecules.", "The magnetic order is undecided, since the lowest states are too close to rank with confidence. The spins lie 7.2 Å or more apart and hardly couple, so they would be paramagnetic at all but the lowest temperatures.", "The band gap runs from the top of the valence bands at the zone-boundary point k = (0.5, 0, −0.5) in the majority spin to the bottom of the conduction bands at Γ in the other. The least direct gap within one spin lies at Γ. Here k is in the reciprocal axes of the conventional cell."]}, "run_times": {"relaxation_and_ground_state": ["The learned potential PET-MAD, first guess at the structure, which DFT may not use (66 atoms): 37 s on 4 vCPUs (AMD EPYC).", "r²SCAN+rVV10 single point, 9 runs: from 8 s (66 atoms, 8 k-points, light settings) to 29 s (132 atoms, 4 k-points, spin-polarised, light settings) on 16 vCPUs (AMD EPYC), summing to 3.2 min.", "r²SCAN+rVV10 relaxation, 5 runs (66 atoms, spin-polarised): from 24 s (12 k-points, 2 steps) to 83 s (12 k-points, 13 steps) on 16 vCPUs (AMD EPYC), summing to 4.5 min.", "r²SCAN+rVV10 single point with band energies, 3 runs (66 atoms, spin-polarised): from 31 s (8 k-points, bands at 17 k-points) to 84 s (48 k-points, bands at 49 k-points) on 16 vCPUs (AMD EPYC), summing to 3.0 min.", "r²SCAN+rVV10+SOC single point with band energies (66 atoms, 8 k-points, bands at 17 k-points): 94 s on 16 vCPUs (AMD EPYC).", "Together these used 3.3 vCPU-hours."]}}